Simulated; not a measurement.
{"step": "SiI* + H* → HI* + Si*", "face": "δ-Ni₂Si(100)", "about": "Part of a network of reactions for the thermal atomic layer deposition of Ni2Si on itself. The slab was cut from the crystal at rev-vdW-DF2's lattice (a = 5.016, b = 3.715, c = 7.040 Å), and is 6.9 Å thick, with its lowest 44% of atoms held and Ni outermost. In rev-vdW-DF2 it had the lowest surface energy, by only 1 to 3%, of 57 endings of 9 low-index faces that aren't polar, each in its smallest cell, at chemical potentials midway between those of the film's equilibria with its two neighbouring solids. In rev-vdW-DF2's tests of this slab with Cl, CO and an adatom, a finer k-mesh than the energies' moved an energy of adsorption by up to 0.007 eV (0.5%), a wider cell (where the site was the same) by 0.009 eV (0.7%), and more held layers by 0.07 eV (5.0%), where the percentages are of those energies' mean size. The film is taken to be this form of the crystal, though it may grow in another, or be amorphous.", "method": "Plane-wave PAW DFT in our DFT code. rev-vdW-DF2 made the structures and vibrations, from starts that learned potentials proposed, and r²SCAN+rVV10, optB88-vdW and RPBE are single points on those structures. optB88-vdW is close kin to rev-vdW-DF2, so their agreement shows little, and RPBE has no dispersion, so it binds large fragments too weakly. A star marks what is adsorbed. Each fragment is alone in its cell on a clean face, where a film that grows is crowded and rough. Energies are electronic, with no zero-point energy unless they say so. The slab is Ni48Si24, with its lowest 32 atoms held, in a cell of 1.05 nm² by 22.5 Å, with a dipole correction. Its k-mesh is 2×2 shifted for structures and 3×3 for energies, which are extrapolated from a Gaussian smearing of 0.2 eV. Each energy had a search for lower electronic states. rev-vdW-DF2's also tested for a magnet, and the other methods have spin only where it found one. Wavenumbers are with the slab held still, so by the reduced mass the stretch of a bond to one of its atoms is too low, by up to about half where that atom is much the lighter. Reactants and products are each at their lowest found, and apart, from runs that aren't among those timed here. Atoms count as bonded within 1.22 times the sum of their covalent radii plus 0.1 Å, and hollows of different stacking aren't told apart.", "search": "The learned potential PET-MAD began 36 scans and 80 guesses with the bonds half made, and refined the lowest. Another learned potential climbed from 32 copies of the lowest tops. A second search began from a low pose of SiI* that DFT had relaxed. DFT tried 2 of the lowest paths, and a lower one may exist. Moves between sites and conformers are taken to be faster than the step. One calculator jumped between all these structures, which is the likely cause of any warning on its trajectory's energy.", "known_errors": ["Against 15 barriers of small molecules on Ru, Rh, Ir and NiAl, derived from measurements (three are those of functionals that match molecular beams, one of them RPBE), the mean absolute error was 0.41 eV (46% of the mean size) in rev-vdW-DF2, 0.50 (55%) in r²SCAN+rVV10, 0.35 (39%) in optB88-vdW and 0.16 (18%) in RPBE. On average rev-vdW-DF2 put the 7 from the gas 0.56 eV (77%) too low, the 5 splittings on the surface 0.29 eV (31%) too low and the 3 recombinations 0.28 eV (22%) too high. In rev-vdW-DF2, 29 differences between them of over 0.2 eV (0.87 on average) were 58% off, and 86% had the right sign. So rev-vdW-DF2 missed our pass mark (0.2 eV and 25%, with differences under 50% off and 85% right in sign). RPBE met it. Trends between faces are barely tested. No measured case had a halogen, a precursor or a large ligand, or was on Mo or a silicide.", "A random 162 steps were searched again on PET-MAD alone, about three times as hard and from another seed. In rev-vdW-DF2 its top was over 0.1 eV lower (about 14% of a typical barrier) in 24, and that much higher in 11. Only 10 of the lower ones were converged saddles that lead to the products, and those were at most 0.5 eV lower.", "As a test of the program alone, VASP made r²SCAN+rVV10 single points on the same structures for 1099 steps of smaller fragments without spin. Its barriers differed from our DFT code's by a mean 0.004 eV (0.6% of their mean size), and by at most 0.03."], "outcome": "The top is a saddle that was converged on DFT's forces, with a negative curvature along its mode. DFT relaxations from its two sides gave the structures before and after it. Those could stop at 0.05 eV/Å, so either may be a shelf and no true minimum. The Si–I distance is already 3.16 Å in the minimum before this saddle, as such a bond is stretched in the reactant too.", "top_above_the_reactants_eV": {"rev-vdW-DF2": 1.25, "r²SCAN+rVV10": 1.4, "optB88-vdW": 1.16, "RPBE": 1.19, "range": "0.24 eV, 19% of their mean size (0.24 eV without RPBE)"}, "reaction_energy_eV": {"rev-vdW-DF2": 0.97, "r²SCAN+rVV10": 1.14, "optB88-vdW": 0.89, "RPBE": 0.7, "range": "0.44 eV, 48% of their mean size (0.25 eV without RPBE)", "signs": "agree"}, "rates": {"about": "By transition-state theory, at kT/h over the highest in free energy of the top and the two sides, with no tunnelling, diffusion or count of equivalent paths. Where two fragments meet, a constant is per site, and is to be multiplied by both coverages. The adsorbate's atoms vibrate harmonically on a rigid slab, with imaginary modes and those under 50 cm⁻¹ raised to that, which understates the entropy of what is loosely bound.", "°C": [200, 300, 400], "forward": {"rev-vdW-DF2_zero_point_change_to_the_top_eV": -0.03, "rev-vdW-DF2_prefactor_over_the_top_at_300_°C_per_s": "3.2e+12", "log10_rate_constant_per_s": {"rev-vdW-DF2": [-0.5, 1.8, 3.4], "r²SCAN+rVV10": [-2.1, 0.5, 2.3], "optB88-vdW": [0.5, 2.6, 4.1], "RPBE": [0.1, 2.3, 3.9], "range": [2.6, 2.1, 1.8], "range_without_RPBE": [2.6, 2.1, 1.8]}}, "backward": {"rev-vdW-DF2_zero_point_change_to_the_top_eV": -0.03, "rev-vdW-DF2_prefactor_over_the_top_at_300_°C_per_s": "8.8e+11", "log10_rate_constant_per_s": {"rev-vdW-DF2": [9.3, 9.8, 10.1], "r²SCAN+rVV10": [9.5, 9.9, 10.2], "optB88-vdW": [9.3, 9.8, 10.1], "RPBE": [7.0, 7.8, 8.5], "range": [2.5, 2.1, 1.7], "range_without_RPBE": [0.2, 0.1, 0.1]}}}, "in_rev-vdW-DF2": {"apart": {"SiI*": "Si to 3 Ni and 1 Si; I to 2 Ni", "H*": "H to 2 Ni", "HI*": "I to 1 Ni", "Si*": "Si to 4 Ni and 1 Si"}, "along_the_path": {"before": {"eV_against_the_top_on_the_structures_mesh": -1.12, "parting_Si1–I2_Å": 3.16, "forming_I2–H3_Å": 4.09, "bonded": "Si to 3 Ni and 1 Si; I to 2 Ni; H to 1 Ni and 1 Si"}, "top": {"eV_against_the_top_on_the_structures_mesh": 0.0, "parting_Si1–I2_Å": 4.02, "forming_I2–H3_Å": 1.71, "bonded": "Si to 3 Ni and 1 Si; I to 1 Ni"}, "after": {"eV_against_the_top_on_the_structures_mesh": -0.02, "parting_Si1–I2_Å": 3.81, "forming_I2–H3_Å": 1.66, "bonded": "Si to 3 Ni and 1 Si; I to 1 Ni"}}, "at_the_top": {"bonds_to_the_slab_Å": {"Si1–Ni(s)": [2.19, 2.19, 2.67], "Si1–Si(s)": [2.52], "I2–Ni(s)": [2.59]}, "own_bonds_Å": {"I2–H3": 1.71}, "bader_charge_e": 0.44, "bader_charges_e": {"Si1": 0.39, "I2": 0.1, "H3": -0.05}, "work_function_eV": {"clean": 4.95, "with_it": 4.73}, "d_band_centre_of_the_bonded_atoms_when_clean_eV": -1.55, "largest_move_of_a_slab_atom_Å": 0.42, "wavenumbers_cm-1": "58i 23 84 113 269 280 323 329 1533", "structure_Å": "Si1 0.00 0.00 1.18; I2 3.69 1.22 2.21; H3 4.85 2.40 1.79; Ni(s) -0.55 -0.60 -1.36; Si(s) 1.02 1.06 -0.88; Ni(s) -1.27 1.37 0.04; Ni(s) 1.43 -1.24 0.08; Ni(s) 3.20 0.68 -0.27"}}, "doubts": ["Some of these results are doubtful; see the notes after them."], "notes_on_the_results": {"doubts": ["SiI* is 0.16 eV higher in rev-vdW-DF2 in the lowest pose found with no bond past the usual limit.", "Si* moves an atom of the slab by 0.76 Å, so it doesn't simply lie on the face as that was cut."]}, "run_times": ["a search for a fragment's poses with the learned potential PET-MAD (74 atoms): 135 s on 16 vCPUs (AMD EPYC).", "a search for a step's saddles with the learned potential PET-MAD, 2 runs (75 atoms): 2,457 to 5,428 s each on 16 vCPUs (AMD EPYC, Intel Xeon).", "rev-vdW-DF2 search for a saddle and its ends in our DFT code, with the learned potential PET-MAD choosing the steps, 3 runs (75 atoms): 853 to 4,218 s each on 16 vCPUs (AMD EPYC, Intel Xeon).", "rev-vdW-DF2 relaxation of a slab in our DFT code (72 atoms): 23 s on 16 vCPUs (AMD EPYC).", "rev-vdW-DF2 single point on a slab in our DFT code, with a search for lower electronic states, 3 runs (72 to 75 atoms): 21 to 201 s each on 16 vCPUs (AMD EPYC).", "r²SCAN+rVV10 single point on a slab in our DFT code, with a search for lower electronic states, 2 runs (72 to 75 atoms): 89 to 153 s each on 16 vCPUs (AMD EPYC).", "optB88-vdW single point on a slab in our DFT code, with a search for lower electronic states, 2 runs (72 to 75 atoms): 32 to 37 s each on 16 vCPUs (AMD EPYC).", "RPBE single point on a slab in our DFT code, with a search for lower electronic states, 2 runs (72 to 75 atoms): 26 to 53 s each on 16 vCPUs (AMD EPYC).", "searches for saddles and their ends with a learned potential, and not DFT (75 atoms): 7 s on one shared H100.", "rev-vdW-DF2 force constants of an adsorbate by finite differences in our DFT code (75 atoms): 199 s on 16 vCPUs (AMD EPYC)."]}